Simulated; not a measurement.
{"formula": "Na3Li3MnBr8", "space_group": "R-3m", "property": "electric field gradients and quadrupole couplings", "method": {"name": "r²SCAN+U+rVV10 (U = 1.7 eV on Mn)", "program": "dft", "known_error": "In our tests on 74 crystals, none a known magnet or with a U, 83 quadrupole couplings lay typically 10% from the measured ones, but small ones can be far off, and in four salts with nearly degenerate d orbitals Fe's Mössbauer splittings were mostly 1.6 to 3 times too large."}, "notes": ["The gradients are for atoms at rest. Vzz is the tensor's principal value of largest size. A coupling is the size of eQVzz/h, for the isotope's tabulated quadrupole moment Q (Stone, IAEA, INDC(NDS)-0833, 2021). A site's number counts its element's sites in the structure's order.", "The gradients are those of the magnetic state, whose order, uneven filling of the orbitals or slight distortion can give a site a gradient or an asymmetry that the structure's symmetry forbids. Where it makes a site's atoms differ, the largest is given. An NQR line leaves out the hyperfine field of that order, which would split it.", "The remaining notes are on the crystal's structure and ground state.", "In our tests on five chlorides and bromides, the gap in r²SCAN with a U was up to 1.5 eV too narrow.", "r²SCAN+U+rVV10 can choose the wrong magnetic order, or give one to a crystal that really has none."], "values": {"sites": {"Na": {"Vzz_1e21_V_per_m2": -0.22, "asymmetry": 0.11, "isotope": "23Na", "quadrupole_coupling_size_MHz": 0.544, "highest_NQR_line_MHz": 0.272}, "Li": {"Vzz_1e21_V_per_m2": 0.0}, "Mn": {"Vzz_1e21_V_per_m2": 0.42, "asymmetry": 0.0, "isotope": "55Mn", "quadrupole_coupling_size_MHz": 3.33, "highest_NQR_line_MHz": 0.998}, "Br1": {"Vzz_1e21_V_per_m2": 1.32, "asymmetry": 0.0, "Vzz_axis": "along c", "isotope": "79Br", "quadrupole_coupling_size_MHz": 9.82, "highest_NQR_line_MHz": 4.91}, "Br2": {"Vzz_1e21_V_per_m2": 5.16, "asymmetry": 0.25, "Vzz_axis": "towards a neighbouring Mn", "isotope": "79Br", "quadrupole_coupling_size_MHz": 38.5, "highest_NQR_line_MHz": 19.5}}}, "structure": {"cell": {"a": 7.9, "c": 20.032}, "sites": [["Na", "9d", 0.5, 0, 0.5], ["Li", "9e", 0.5, 0, 0], ["Mn", "3a", 0, 0, 0], ["Br", "6c", 0, 0, 0.2565], ["Br", "18h", 0.1645, 0.8355, 0.0756]], "relaxed_in": "r²SCAN+U+rVV10 (U = 1.7 eV on Mn)", "starting_structure": "a calculated one from the Alexandria database"}, "ground_state": {"method": "r²SCAN+U+rVV10", "program": "dft", "energy_above_hull_meV_per_atom": 7, "magnetic_order": "antiferromagnetic"}, "notes_on_the_results": {"notes": ["By Löwdin's projections, Br1's p orbital along the axis of Vzz holds 1.91 electrons, and the two across it 1.92 each on average; Br2's p orbital along the axis of Vzz holds 1.87 electrons, and the two across it 1.91 each on average. These counts move charge from anions to cations, so they compare only between sites with like neighbours, and to about 0.03 electron. In our tests an imbalance of under 0.2 electron followed the gradient poorly.", "At Li, Vzz is under 0.005 in size, and is counted as zero.", "The remaining notes are on the crystal's structure and ground state.", "The spins lie 7.9 Å or more apart and hardly couple, so they would be paramagnetic at all but the lowest temperatures."]}, "run_times": {"this_property": ["r²SCAN+U+rVV10 single point with electric field gradients (30 atoms, 64 k-points, spin-polarised): 40 s on 16 vCPUs (Intel Xeon).", "r²SCAN+U+rVV10 single point (30 atoms, 64 k-points, spin-polarised): 61 s on 16 vCPUs (Intel Xeon).", "Together these used 27 vCPU-minutes."]}}